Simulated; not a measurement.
{"formula": "LiSmGe2", "space_group": "Pnma", "property": "Bader charges", "method": {"name": "r²SCAN, with Bader's analysis of the density", "program": "our DFT code", "known_error": "In our tests on ten compounds of lanthanides with 4f in the core, our DFT code's charge on the lanthanide was 0.03 to 0.08 e higher than VASP's, and no other element's differed by more."}, "notes": ["Sites are numbered by element in the order of the structure's list, and are given only where an element's atoms differ by 0.05 e or more.", "A Bader charge is not an oxidation state: in a salt it's usually smaller, and in an alloy it also counts how the atoms share the space.", "Our own script averages the atoms' charges, and gives any maximum of the density on a bond between two like atoms of a non-metal or metalloid to those atoms.", "Electrons between the atoms, as in an electride, count as an atom's unless the density has a maximum there.", "The remaining notes are on the crystal's structure and ground state.", "Sm is calculated as trivalent, with its 4f electrons held in the core, so their moment and levels are left out. Its PAW file is pslibrary's, regenerated with an added f projector that was set by agreement with VASP."], "values": {"mean_charges_e": {"Li": 0.85, "Sm": 1.48, "Ge": -1.16}, "charges_of_unlike_sites_e": {"Ge1": -1.23, "Ge2": -1.1}, "mean_basin_volumes_Å3": {"Li": 3.5, "Sm": 20.4, "Ge": 28.3}}, "structure": {"cell": {"a": 7.812, "b": 3.901, "c": 10.561}, "sites": [["Li", "4c", 0.0116, 0.25, 0.1082], ["Sm", "4c", 0.3621, 0.25, 0.864], ["Ge", "4c", 0.2733, 0.25, 0.5658], ["Ge", "4c", 0.346, 0.25, 0.1848]], "relaxed_in": "r²SCAN", "starting_structure": "a measured one from the Crystallography Open Database"}, "ground_state": {"method": "r²SCAN", "program": "our DFT code", "energy_above_hull_meV_per_atom": 0, "magnetic_order_without_4f_moments": "none"}, "run_times": {"this_property": ["Our DFT code, r²SCAN single point with Bader charges (16 atoms, 300 k-points): 19 s on 16 vCPUs (AMD EPYC)."]}}